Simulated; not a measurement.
{"formula": "Li2ZrO3", "space_group": "C2/c", "property": "the formation energy and the cohesive energy", "method": {"name": "the RPA on formation and cohesion, starting from the crystal as relaxed in r²SCAN", "program": "VASP 6.6.1", "as_run": ["VASP calculated the energy by the RPA, with exact exchange, on r²SCAN's orbitals, for the structure that r²SCAN relaxed, and moved no atom."], "by_quantity": ["formation energy: RPA; from hcp Zr", "cohesive energy: RPA"], "in_general": "Exact exchange plus correlation in the random-phase approximation (RPA), on r²SCAN's orbitals, for the relaxed crystal, its elements and most free atoms, without vibrations. It takes metals and magnets. In our tests it missed 41 measured formation enthalpies by 0.05 eV per atom on average, and r²SCAN by 0.07. Twelve light insulators' cohesive energies were 0.1 to 0.4 eV per atom below the measurements in Goldzak et al. (2022). VASP gives the exchange and correlation energies. In a second check, our DFT code repeats them for the crystal and most elements, but no free atom. Our own scripts combine and extrapolate runs with several cutoffs, k-meshes, boxes and frozen cores.", "caveats": ["In our tests the RPA bound most nonmagnetic oxides and fluorides too weakly, usually by under 0.1 eV per atom, and at worst by about 0.2.", "The error is judged from the changes with the k-mesh and from tests against a second program. The cohesive energy's error also has an allowance for the free atoms, which is largest, and partly a guess, for an open d shell. Both errors leave out the RPA's own error.", "The RPA's orbitals, r²SCAN's and not PBEsol's, were chosen here partly because they matched measured energies and volumes slightly better, in tests that may have included this crystal."]}, "notes": ["VASP calculated the energy by the RPA, with exact exchange, on r²SCAN's orbitals, for the structure that r²SCAN relaxed, and moved no atom.", "The error is judged from the changes with the k-mesh and from tests against a second program. The cohesive energy's error also has an allowance for the free atoms, which is largest, and partly a guess, for an open d shell. Both errors leave out the RPA's own error. Between two forms of one formula the elements cancel, which usually leaves an error of 0.01 to 0.025 eV per atom. The calculations went as far as 27 k-points for Li₂ZrO₃, with reduced cutoffs on the finest mesh."], "values": {"formation_energy_by_the_RPA_in_eV_per_atom": "-2.96 (from hcp Zr)", "cohesive_energy_by_the_RPA_in_eV_per_atom": 5.65}, "structure": {"cell": {"a": 5.371, "b": 9.034, "c": 5.397, "beta": 112.03}, "sites": [["Li", "4e", 0, 0.2413, 0.25], ["Li", "4e", 0, 0.925, 0.25], ["Zr", "4e", 0, 0.5913, 0.25], ["O", "4c", 0.25, 0.25, 0], ["O", "8f", 0.2309, 0.4243, 0.5127]], "relaxed_in": "r²SCAN", "starting_structure": "a calculated one from the Materials Project"}, "notes_on_the_results": {"notes": ["Formation energy by the RPA: −2.96 ± 0.03 eV per atom, from bcc Li (space group Im-3m), hcp Zr (space group P6_3/mmc) and O₂ molecules, whose energies were found beforehand. Solid Li and Zr are as r²SCAN+rVV10 relaxed them.", "r²SCAN itself gives a formation energy of −2.957 eV per atom, from ω-Zr (space group P6/mmm, lower in r²SCAN than its usual form). In our tests the RPA bound most nonmagnetic oxides and fluorides too weakly, usually by under 0.1 eV per atom, and at worst by about 0.2.", "Cohesive energy by the RPA: 5.65 ± 0.06 eV per atom, from free atoms, without zero-point motion. For comparison, it gives 1.43 for bcc Li, 5.9 ± 0.3 for hcp Zr and 2.46 for O₂ molecules, in eV per atom.", "r²SCAN itself gives a cohesive energy of 5.85 eV per atom. On the same structure as the RPA, exact exchange alone gives 3.8 eV per atom."], "on_the_method": {"uncertainty_of_the_calculation": {"formation energy": "0.03 eV per atom", "cohesive energy": "0.06 eV per atom"}}}, "run_times": {"this_calculation": ["Choice of k-meshes: 1 s on 4 vCPUs (AMD EPYC).", "VASP, r²SCAN ground state, 4 runs (12 atoms): from 26 s (12 k-points) to 2.0 min (6×6×6 k-mesh) on 16 vCPUs, summing to 3.4 min.", "VASP, RPA@r²SCAN total energy with its ground state (12 atoms, 2×2×2 k-mesh, 540 eV cutoff, all bands, 360 eV response cutoff): 33 min on 32 vCPUs (AMD EPYC).", "VASP, RPA@r²SCAN total energy at reduced cutoffs with its ground state, 2 runs (12 atoms, 400 eV cutoff, bands to 220 eV, 150 eV response cutoff): 3.2 min (2×2×2 k-mesh) and 5.3 min (12 k-points) on 16 vCPUs (AMD EPYC).", "VASP, RPA@r²SCAN total energy at reduced cutoffs with its ground state (12 atoms, 3×3×3 k-mesh, 400 eV cutoff, bands to 220 eV, 150 eV response cutoff): 5.1 min on 32 vCPUs (AMD EPYC).", "Together these used 23 vCPU-hours."]}}